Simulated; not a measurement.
{"formula": "Zr5Zn4In", "space_group": "P4/mmm", "property": "optical response and colour of a metal", "method": {"name": "r²SCAN", "program": "dft", "known_error": "In our tests on 21 metals, its reflectance near 633 nm missed the measured one by 4 percentage points in the median, but by 19 to 28 in copper, TiN and AuAl₂, and in an earlier test by 38 in VN."}, "notes": ["The spectrum is that of independent particles, without local fields or spin–orbit coupling. The free electrons' damping isn't calculated, but taken as 0.1 eV. The transitions between bands are smeared by 0.1 eV, and their lifetimes, which would smooth peaks and dips, are left out.", "A reflectance is a flat surface's at normal incidence, and the colour is that of its mirror reflection in daylight. They and ε are means over polarisations. The film is free-standing and has that mean ε, and the sunlight is AM1.5G. The sphere is far smaller than the wavelength, and a value for a range is a mean over photon energy.", "The lowest plasmon is taken as the first energy at which ε₁ rises through zero with an ε₂ under 2, or under 5 if that zero is sharp. The strongest peak of energy loss can lie far higher. Over 8 eV ε₁ often grazes zero, so the plasmon can be many eV wide, and another zero could have counted. Its energy hasn't been tested against measurement."], "values": {"unscreened_plasma_energy_of_free_electrons_eV": 2.63, "least_unscreened_plasma_energy_over_polarisations_eV": 1.48, "polarisation_of_plasmon_and_onset": "across c", "lowest_plasmon_eV": 14.9, "interband_onset_eV": null, "reflectance_percent": {"450 nm": 54, "550 nm": 56, "633 nm": 54, "650 nm": 53}, "permittivity_at_633_nm": {"ε1": 5.6, "ε2": 25}, "interband_ε2": {"0.5 eV": 48, "0.75 eV": 37, "1 eV": 34, "1.25 eV": 26, "1.5 eV": 26, "2 eV": 25, "3 eV": 16, "5 eV": 7.2}, "colour_CIELAB": {"L*": 79, "a*": -1, "b*": 1, "C*": 2}, "sunlight_absorbed_by_an_opaque_piece_percent": 44, "daylight_through_a_10_nm_film_percent": 19, "width_of_hyperbolic_range_eV": 0.0, "absorption_of_a_small_sphere_in_water_um2_per_um3": {"400 to 700 nm": 13, "700 to 1350 nm": 4.7}, "mean_interband_ε2_from_800_to_2500_nm": 33}, "structure": {"cell": {"a": 3.277, "c": 17.773}, "sites": [["Zr", "1a", 0, 0, 0], ["Zr", "2g", 0, 0, 0.1904], ["Zr", "2g", 0, 0, 0.3843], ["Zn", "2h", 0.5, 0.5, 0.095], ["Zn", "2h", 0.5, 0.5, 0.2854], ["In", "1d", 0.5, 0.5, 0.5]], "relaxed_in": "r²SCAN", "starting_structure": "a calculated one from the Alexandria database"}, "ground_state": {"method": "r²SCAN", "program": "dft", "energy_above_hull_meV_per_atom": 28, "magnetic_order": "none"}, "notes_on_the_results": {"notes": ["The free electrons' plasma energy is 2.63 eV (3.0 across c and 1.5 along c). The plasmon is given for light polarised across c, where the crystal conducts best. That polarisation's ε₁ first rises through zero at 0.54 eV, but with an ε₂ of 47 that is too damped to count as a plasmon. The lowest zero that is sharp, or has little loss, is the plasmon at 14.90 eV.", "Up to 8 eV, the mean ε₂ of the transitions between bands has a local peak of 8.3 at 7.0 eV. For light polarised across c, the ε₂ of the transitions between bands is already over 1 at 0.3 eV, the lowest energy that is looked at, so no onset is given. A clear window, in which it stays under 1 just above the plasmon, is looked for only where the plasmon lies under 5 eV.", "The absorption of a small sphere of it in water has no strong, clear peak between 0.5 and 5 eV, but rises to 69 μm² per μm³ by 5 eV. The sphere's plasmon needs ε₁ near −3.5 and a small ε₂.", "From 5.78 eV to 6.47 eV, ε₁ is negative for one polarisation and positive for another, and that is the widest of several such stretches. But to count as hyperbolic it has to be larger in size than ε₂ in both, and no such range is 0.05 eV wide. Within that stretch it comes nearest at 5.99 eV, where ε is −0.98 + 6.8i across c and 0.83 + 5.9i along c."]}, "run_times": {"this_property": ["r²SCAN single point with independent-particle optics (10 atoms, 507 k-points, 144 bands, k·p interpolation between the k-points): 1.7 min on 4 vCPUs (AMD EPYC)."]}}